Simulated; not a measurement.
{"formula": "Rb(O2)3F2", "space_group": "C2/m", "property": "magnetic ground state among collinear orders", "method": {"name": "r²SCAN+rVV10", "program": "dft", "known_error": "On oxides and halides that come out as metals without a U in our tests, it told rightly whether a magnet has a net moment or is an antiferromagnet in 25 of 44, and gave moments to 32 of 38 that have no magnetic order. Its competing phases and elements may have used any of our builds. Put on one zero, their energies agreed within 0.13 meV per atom in nine of ten, but about one magnetic run in fifty ended in another state."}, "notes": ["The moments are spins alone, and a site's is that within a sphere whose radius is about 0.4 of its atom's shortest bond.", "A label such as O1 counts that element's sites, in the structure's order.", "r²SCAN+rVV10 can give a metal moments that are too large, or that the real one lacks, and can choose the wrong order."], "caution": "Some of these results are doubtful; see the notes after them.", "values": {"magnetic_order": "antiferromagnetic", "kind_of_order_is_decided_in_this_method": false, "net_moment_μB_per_formula_unit": 0.0, "site_moments_μB": {"O1": [0.54, -0.54], "O2": [0.5, -0.5], "O3": [0.47, -0.47], "F": [0.27, -0.27]}, "list_of_orders": [{"order": "the ground state's order (spins opposed in all of the O1–O3 pairs at 2.71 Å, none at 2.77 Å and none of the O3–O3 pairs at 5.94 Å)", "energy_meV_per_magnetic_atom": -1.0}, {"order": "spins opposed in all of the O1–O3 pairs at 2.71 Å, all at 2.77 Å and none of the O3–O3 pairs at 5.94 Å", "energy_meV_per_magnetic_atom": 0}, {"order": "spins opposed in all of the O1–O3 pairs at 2.71 Å, none at 2.77 Å and all of the O3–O3 pairs at 5.94 Å", "energy_meV_per_magnetic_atom": 5.4}]}, "structure": {"cell": {"a": 7.083, "b": 4.416, "c": 9.27, "beta": 100.84}, "sites": [["Rb", "2a", 0, 0, 0], ["O", "4i", 0.0852, 0, 0.5009], ["O", "4i", 0.3793, 0, 0.3105], ["O", "4i", 0.4499, 0, 0.6715], ["F", "4i", 0.2963, 0, 0.8633]], "relaxed_in": "r²SCAN+rVV10", "starting_structure": "a calculated one from the Alexandria database"}, "ground_state": {"method": "r²SCAN+rVV10", "program": "dft", "energy_above_hull_meV_per_atom": 76}, "notes_on_the_results": {"notes": ["By their coarse meshes of k-points, the list's energies can be several meV off.", "The crystal's relaxation began in space group P-1 with 9 atoms in the primitive cell, and ended within 0.03 Å of the higher symmetry of space group C2/m.", "The magnetic order is undecided, since the lowest states are too close to rank with confidence. One of them has a net moment of 1.0 μB per formula unit, and the values are for another. Spins are parallel out to 1.20 Å, and opposed in all of the O1–O3 pairs at 2.71 Å and in none at 2.76 Å. The spins form alternating (010) layers, 2.2 Å apart.", "This is the lowest state found from 16 collinear starts. The list's distances and energies, per O, are from rougher runs with fewer k-points, on the structure relaxed from parallel spins. With the two compared states relaxed and with the full k-points, this state lies 1.2 meV per O below the state that parallel spins led to. Some spins of a parallel start turned over by themselves, so there is no relaxed parallel state to compare with. The list leaves out further states, from +8.8 up.", "The crystal's O₂ or O₃ groups have unpaired electrons, which r²SCAN+rVV10 spreads into a band. The superoxides of K, Rb and Cs are really insulators (Kováčik et al., 2012, arXiv:1206.1423), and this crystal may well be one too."]}}